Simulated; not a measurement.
{"formula": "Rb2AgCuBr4Cl2", "space_group": "I4/mmm", "property": "relaxed structure and formation energy", "method": {"name": "r²SCAN+rVV10", "program": "dft"}, "notes": ["A learned potential took the relaxation's first steps, and DFT finished it. No distortion of lower symmetry was looked for, except any that an order of spins or orbitals brings, so the crystal may be unstable against one.", "The hull is built from a list of measured and predicted phases of these elements, in the same method. Most of those were relaxed by a learned potential and then loosely by DFT, which in a few left the potential's cell as it was.", "In our tests the cohesive energies of 22 transition metals missed by 0.4 eV per atom on average, and a compound carries its elements' errors in proportion.", "The states at the Fermi level are averaged over about 0.1 eV.", "Our list of phases has no other structure of this formula, so none was compared.", "r²SCAN binds monovalent Cu in halides too weakly against divalent Cu and the metal, by 0.3 to 0.5 eV for each Cu atom in our tests against measurement. So it makes the real CuCl, CuBr and CuI unstable, and halides with less Cu too stable.", "By the formula's charges, there are holes on its Cu, its Ag or its anions, which r²SCAN+rVV10 may spread too far. So the real crystal may have moments or a gap, as most other salts with such holes do in our calculations."], "structure": {"cell": {"a": 7.342, "c": 10.118}, "sites": [["Rb", "4d", 0, 0.5, 0.25], ["Ag", "2a", 0, 0, 0], ["Cu", "2b", 0, 0, 0.5], ["Br", "8h", 0.2654, 0.2654, 0], ["Cl", "4e", 0, 0, 0.2408]], "relaxed_in": "r²SCAN+rVV10", "before_relaxation": {"source": "a calculated one from the Open Quantum Materials Database", "space_group": "I4/mmm", "cell": {"a": 7.445, "c": 10.952}, "sites": [["Rb", "4d", 0, 0.5, 0.25], ["Ag", "2a", 0, 0, 0], ["Cu", "2b", 0, 0, 0.5], ["Br", "8h", 0.2728, 0.2728, 0], ["Cl", "4e", 0, 0, 0.2198]]}}, "values": {"formation_energy_eV_per_atom": -1.168, "energy_above_hull_meV_per_atom": 17, "cohesive_energy_eV_per_atom": 2.92, "band_gap_eV": 0.0, "states_at_fermi_level_per_eV_per_atom": 0.2, "unenhanced_sommerfeld_coefficient_mJ_per_K2_per_mol_of_atoms": 0.46, "density_g_per_cm3": 4.46, "volume_Å3_per_atom": 27.27, "magnetic_order": "none", "dimensions_of_bonding": 3, "is_polar": false, "nearest_neighbours_Å": {"Ag–Cl": 2.44, "Cu–Br": 2.44, "Rb–Br": 3.63}, "neighbours": {"Rb": "8 Br at 3.63 Å and 4 Cl at 3.67 Å [RbBr₈Cl₄ cuboctahedron]", "Ag": "2 Cl at 2.44 Å (180° apart) and 4 Br at 2.76 Å [AgCl₂Br₄ octahedron]", "Cu": "4 Br at 2.44 Å and 2 Cl at 2.62 Å [CuBr₄Cl₂ octahedron]", "Br": "1 Cu at 2.44 Å, 1 Ag at 2.76 Å (Cu–Br–Ag 180°) and 4 Rb at 3.63 Å", "Cl": "1 Ag at 2.44 Å, 1 Cu at 2.62 Å (Ag–Cl–Cu 180°) and 4 Rb at 3.67 Å"}, "lowest_mixture_of_other_formulas": [{"formula": "RbAgBr3", "space_group": "P4mm", "share_of_atoms": 0.333, "formation_energy_eV_per_atom": -1.043, "structure_is_from": "the Materials Project"}, {"formula": "RbCuCl3", "space_group": "I4/mcm", "share_of_atoms": 0.333, "formation_energy_eV_per_atom": -1.451, "structure_is_from": "the Materials Project"}, {"formula": "Rb2AgCuBr6", "space_group": "I4/mmm", "share_of_atoms": 0.333, "formation_energy_eV_per_atom": -1.061, "structure_is_from": "Alexandria"}], "energy_above_that_mixture_meV_per_atom": 17}, "notes_on_the_results": {"notes": ["Through its 4 Br and 2 Cl, Ag shares corners with 6 Cu. Through its 4 Br and 2 Cl, Cu shares corners with 6 Ag. That count leaves out Rb.", "The formation energy is relative to bcc Rb, fcc Ag, fcc Cu, solid Br₂ and Cl₂ molecules.", "No lower state came from starting with parallel or opposed spins.", "It has no gap, as the valence and conduction bands overlap, by at least 0.57 eV."], "on_the_method": {"known_error": "On compounds with a large volume per atom in our tests, it missed measured formation enthalpies by 0.06 eV per atom and volumes by 1.7% on average. Its competing phases and elements may have used any of our builds. Put on one zero, their energies agreed within 0.13 meV per atom in nine of ten, but about one magnetic run in fifty ended in another state."}}, "run_times": {"relaxation_and_ground_state": ["The learned potential PET-MAD, first guess at the structure, which DFT may not use (10 atoms): 12 s on 4 vCPUs (AMD EPYC).", "r²SCAN+rVV10 single point, 11 runs: from 8 s (10 atoms, 75 k-points, light settings) to 55 s (20 atoms, 32 k-points, spin-polarised, light settings) on 4 vCPUs (Intel Xeon), summing to 3.6 min.", "r²SCAN+rVV10 single point, 3 runs (20 atoms, 32 k-points, spin-polarised, light settings): 7 to 18 s each on 16 vCPUs (Intel Xeon), summing to 33 s.", "r²SCAN+rVV10 relaxation (10 atoms, 75 k-points, 7 steps): 22 s on 4 vCPUs (Intel Xeon).", "r²SCAN+rVV10 relaxation (10 atoms, 5×5×5 k-mesh, 5 steps): 8 s on 16 vCPUs (Intel Xeon).", "r²SCAN+rVV10 single point with band energies, 2 runs (10 atoms, 192 k-points): 12 s (bands at 249 k-points) and 13 s (bands at 94 k-points) on 16 vCPUs (Intel Xeon).", "r²SCAN+rVV10 single point with band energies (10 atoms, 192 k-points, bands at 14 k-points): 11 s on 4 vCPUs (Intel Xeon).", "Together these used 35 vCPU-minutes."]}}